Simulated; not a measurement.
{"material": "amorphous SiO₂/largely crystalline HfO₂ with an oxide layer of 75% Pm and 25% Mg", "family": "dipole layers between amorphous silica and largely crystalline hafnia", "design": {"dopant": "Pm", "codopant": "Mg", "share": 25}, "added_cations_1e14_per_cm2": {"Mg": 1.81, "Pm": 5.44}, "method": "Learned potentials made this structure. NEP89 quenched the two films, and PET-MAD relaxed them, and then, with every mass set to 25 u, melted the middle of the stack at 5000 K, held it at 3200 K for 4.5 ps, cooled it to 1400 K in 9 ps and then to 100 K, and relaxed it. r²SCAN in our DFT code at 500 eV (PAW, Γ point, dipole correction) then relaxed it for up to 12 steps, towards 0.12 eV/Å. Atoms tagged 0 stayed where the potentials put them, and those tagged 2 moved as one body. The undoped stacks' and crystalline oxides' values were calculated beforehand in our DFT code, with the same PAW files. A threshold shift is the vacuum step of a blank, which is the same stack with a layer of HfO₂, less this stack's. The learned potential is poor for open 4f shells, so it melted La in place of Pm, and only the DFT relaxation tells the two apart. There Pm is trivalent, with its 4f electrons held in the core, so their levels are left out of the gap.", "check_against_measurements": "This method missed its check: for six elements, differences between mean shifts were 0.32 V off, where 0.25 was allowed and predicting no change gives 0.44. That supports a large change's direction, and not its size. The other quantities are unchecked. No measured shift was compared for Pm.", "limits": "There is no silicon channel, gate metal or fixed charge, and the layer was put at the interface by hand. The potentials have no explicit long-range electrostatics. PET-MAD's energies favour large dipoles more than r²SCAN's do, so it probably exaggerates differences between layers. The slab's free faces can set its gap. The melt's height is fixed by an assumed volume for each oxide, which the added thickness mostly repeats.", "note": "This is one small glass. Its step scatters from glass to glass by 0.6 to 1.2 V, depending on the layer, so only the mean of many is a prediction. A state's shares are as our DFT code divides it among the atoms, and another division would give other shares.", "caution": "Some of these results are doubtful; see the notes after them.", "zero_of_the_shifts": "The blank only adds HfO₂ to HfO₂, which should shift nothing, yet its vacuum step lies 0.26 ± 0.05 V from that of the stack with no layer, for an unknown cause. So the zero of these shifts is unsure by about that much, and those from the blank were mostly more negative than the measured ones.", "threshold_shift_of_all_cells_V": {"mean": -0.619, "standard_error": 0.078, "cells": 128, "mean_from_the_stack_with_no_layer": -0.355}, "r2SCAN": {"vacuum_step_hafnia_less_silica_eV": -1.377, "slab_gap_eV": 3.384, "highest_filled_state_shares": {"O": 0.94, "Si": 0.02, "Hf": 0.01, "Pm": 0.03, "Mg": 0.01}, "lowest_empty_state_shares": {"O": 0.46, "Si": 0.0, "Hf": 0.54, "Pm": 0.0, "Mg": 0.0}, "threshold_shift_V": -0.297, "largest_force_left_eV_per_angstrom": 0.198, "dopants": {"Mg": {"effective_coordination_number": 4.25, "oxygen_bond_angstrom": 2.029, "share_of_its_oxygens_on_Si": 0.44, "share_of_its_oxygens_on_Hf": 0.33}, "Pm": {"effective_coordination_number": 5.04, "oxygen_bond_angstrom": 2.333, "share_of_its_oxygens_on_Si": 0.38, "share_of_its_oxygens_on_Hf": 0.58}}, "Si_O_Si_bridges": 43, "oxygens_on_one_Si": 10, "O_O_bonds": 0}, "structure_from_the_learned_potentials": {"cell_angstrom": [10.5, 10.5, 29.0], "elements": "O O O Si O O O Si Si Si O O O O Si O O O O O O O O O O Si Si O O O Si Si O Si O O Si O O O Si Si Si O Si O O Si O O O O O O O O Si O Si O O Si Si O Si O Si Si O Si O O O Hf O O Hf O O Hf O O O Hf O O Hf Hf Hf O O Hf Hf O O O Hf Hf O O O O O O O Hf O Hf Hf Hf O O O O O O O Hf O O Hf O O Hf O Hf O O O Hf Hf O Hf O O O O O O O O Hf Hf O Pm Pm O O O O Mg Pm O O O Pm O O Mg O Pm Pm O", "tags": "1001110110101101100000101001101011100010000010100111001000101100001101112212211111121222211122112122221221111212122211112211211111112121122221211111111111111111111", "positions_angstrom": [[8.661, 0.506, 12.217], [8.244, 7.063, 5.088], [1.873, 1.411, 6.908], [2.601, 5.04, 11.232], [3.252, 5.749, 12.46], [2.201, 6.193, 10.101], [1.326, 9.439, 7.177], [7.416, 5.977, 10.963], [9.738, 2.748, 9.493], [7.905, 9.722, 8.384], [6.966, 2.347, 12.339], [9.821, 8.393, 6.367], [8.849, 8.58, 11.453], [1.128, 4.412, 11.663], [4.308, 3.884, 6.297], [3.33, 0.508, 11.519], [5.72, 2.755, 9.928], [9.495, 9.501, 8.714], [7.973, 9.884, 5.173], [5.726, 4.216, 5.574], [7.394, 2.097, 5.441], [3.8, 10.243, 7.402], [8.239, 4.891, 14.855], [7.485, 3.846, 7.49], [7.438, 5.885, 9.298], [7.238, 3.66, 5.877], [0.405, 1.994, 6.657], [0.293, 2.258, 10.615], [8.843, 5.9, 11.594], [1.698, 5.361, 7.644], [5.488, 8.268, 12.12], [2.68, 9.256, 8.024], [3.486, 3.952, 10.428], [2.865, 9.522, 11.142], [8.242, 2.449, 10.089], [7.784, 0.582, 7.503], [1.443, 4.853, 6.113], [3.001, 4.612, 5.602], [6.695, 4.576, 11.361], [8.394, 4.509, 5.099], [8.338, 4.94, 8.348], [3.43, 1.327, 7.297], [1.965, 6.646, 8.583], [0.536, 7.417, 8.64], [7.883, 9.8, 11.408], [4.382, 4.26, 7.901], [9.58, 4.335, 9.221], [0.031, 8.687, 7.769], [7.431, 8.528, 7.345], [2.36, 9.568, 9.568], [4.24, 8.587, 11.174], [6.433, 9.652, 12.225], [0.649, 3.451, 6.02], [0.347, 5.81, 5.31], [7.294, 9.999, 9.854], [4.195, 2.248, 6.21], [9.213, 5.822, 5.625], [9.158, 5.789, 7.252], [6.969, 3.084, 10.864], [9.852, 1.128, 5.777], [5.086, 8.033, 13.682], [0.621, 2.896, 12.093], [8.248, 0.815, 5.949], [3.086, 7.684, 7.964], [8.273, 8.459, 5.93], [10.147, 2.132, 8.052], [4.245, 8.732, 14.932], [4.356, 3.305, 9.249], [3.798, 1.894, 8.769], [8.382, 1.83, 13.099], [1.763, 8.824, 12.051], [6.377, 7.111, 11.468], [9.2, 1.048, 21.636], [5.276, 9.885, 22.337], [1.477, 4.373, 18.146], [4.003, 2.742, 23.534], [5.476, 6.206, 22.024], [0.099, 3.062, 15.971], [5.993, 9.543, 20.233], [2.586, 4.014, 19.777], [9.269, 4.085, 18.346], [9.939, 7.894, 18.331], [1.868, 7.304, 17.904], [2.896, 7.768, 23.28], [4.754, 3.004, 14.38], [1.108, 4.418, 21.841], [5.37, 2.672, 21.994], [7.83, 1.006, 23.172], [0.438, 6.415, 21.824], [5.721, 5.643, 15.648], [8.687, 1.293, 17.979], [8.351, 7.827, 19.475], [2.656, 4.421, 23.143], [3.457, 9.723, 23.729], [6.691, 2.744, 19.656], [7.296, 8.706, 17.979], [0.037, 2.616, 22.101], [2.311, 0.833, 18.971], [6.075, 8.154, 22.826], [6.924, 5.993, 23.521], [3.862, 4.326, 21.498], [6.39, 4.391, 21.617], [3.62, 2.287, 19.761], [8.79, 9.527, 23.134], [1.201, 8.363, 22.371], [6.423, 3.904, 15.069], [8.924, 3.774, 21.343], [2.659, 8.056, 19.63], [7.372, 0.679, 19.568], [8.051, 7.627, 22.695], [0.361, 6.354, 13.774], [9.198, 2.675, 23.653], [0.969, 0.739, 17.483], [1.525, 2.751, 23.706], [1.626, 6.177, 23.585], [1.18, 0.76, 22.165], [1.807, 6.249, 20.223], [7.919, 4.605, 19.655], [6.362, 3.197, 16.842], [9.625, 5.89, 20.058], [10.287, 9.856, 21.572], [3.929, 7.796, 21.622], [9.547, 7.922, 21.311], [5.355, 9.101, 18.295], [6.213, 0.062, 23.912], [5.061, 2.576, 18.18], [5.973, 0.633, 18.095], [1.352, 9.688, 20.0], [7.498, 6.122, 18.413], [0.231, 5.951, 18.352], [10.318, 2.463, 17.851], [4.017, 10.298, 14.67], [7.962, 4.319, 23.019], [1.677, 2.293, 13.118], [6.493, 0.944, 21.607], [7.216, 6.787, 20.975], [4.175, 4.441, 18.566], [6.723, 2.758, 23.502], [9.354, 6.052, 23.031], [3.879, 0.946, 21.658], [4.081, 6.034, 23.543], [10.247, 4.914, 14.971], [2.755, 1.142, 23.305], [8.781, 9.805, 20.016], [0.514, 8.933, 16.551], [4.783, 1.146, 12.951], [2.116, 4.913, 15.323], [7.856, 1.711, 14.622], [9.634, 2.904, 12.906], [10.041, 6.187, 16.458], [8.114, 0.506, 16.209], [2.477, 2.624, 15.287], [0.968, 2.385, 19.792], [5.167, 8.432, 16.288], [2.887, 7.848, 15.178], [0.123, 7.246, 11.555], [4.432, 7.385, 18.908], [8.984, 9.274, 15.821], [2.313, 6.389, 13.968], [3.421, 9.725, 18.555], [7.61, 7.084, 16.17], [3.744, 6.062, 16.864], [3.421, 1.802, 17.321]]}, "structure_after_r2SCAN": {"cell_angstrom": [10.5, 10.5, 29.0], "elements": "O O O Si O O O Si Si Si O O O O Si O O O O O O O O O O Si Si O O O Si Si O Si O O Si O O O Si Si Si O Si O O Si O O O O O O O O Si O Si O O Si Si O Si O Si Si O Si O O O Hf O O Hf O O Hf O O O Hf O O Hf Hf Hf O O Hf Hf O O O Hf Hf O O O O O O O Hf O Hf Hf Hf O O O O O O O Hf O O Hf O O Hf O Hf O O O Hf Hf O Hf O O O O O O O O Hf Hf O Pm Pm O O O O Mg Pm O O O Pm O O Mg O Pm Pm O", "tags": "1001110110101101100000101001101011100010000010100111001000101100001101112212211111121222211122112122221221111212122211112211211111112121122221211111111111111111111", "positions_angstrom": [[8.786, 0.432, 12.032], [8.244, 7.063, 5.088], [1.873, 1.411, 6.908], [2.617, 5.044, 11.235], [3.403, 5.768, 12.359], [2.115, 6.166, 10.102], [1.326, 9.439, 7.177], [7.512, 5.917, 11.08], [9.772, 2.775, 9.476], [7.905, 9.722, 8.384], [7.022, 2.185, 12.282], [9.821, 8.393, 6.367], [8.801, 8.481, 11.287], [1.173, 4.401, 11.761], [4.308, 3.884, 6.297], [3.377, 0.293, 11.548], [5.72, 2.84, 9.975], [9.495, 9.501, 8.714], [7.973, 9.884, 5.173], [5.726, 4.216, 5.574], [7.394, 2.097, 5.441], [3.8, 10.243, 7.402], [8.091, 5.188, 14.386], [7.485, 3.846, 7.49], [7.463, 5.803, 9.408], [7.238, 3.66, 5.877], [0.405, 1.994, 6.657], [0.378, 2.286, 10.54], [8.968, 5.811, 11.666], [1.698, 5.361, 7.644], [5.501, 8.272, 11.98], [2.68, 9.256, 8.024], [3.413, 3.93, 10.377], [2.989, 9.334, 11.073], [8.266, 2.489, 10.054], [7.784, 0.582, 7.503], [1.443, 4.853, 6.113], [3.001, 4.612, 5.602], [6.805, 4.513, 11.559], [8.394, 4.509, 5.099], [8.338, 4.94, 8.348], [3.43, 1.327, 7.297], [1.965, 6.646, 8.583], [0.536, 7.417, 8.64], [7.9, 9.755, 11.331], [4.382, 4.26, 7.901], [9.622, 4.358, 9.189], [0.031, 8.687, 7.769], [7.431, 8.528, 7.345], [2.305, 9.508, 9.574], [4.408, 8.488, 10.821], [6.471, 9.622, 12.175], [0.649, 3.451, 6.02], [0.347, 5.81, 5.31], [7.252, 10.004, 9.819], [4.195, 2.248, 6.21], [9.213, 5.822, 5.625], [9.158, 5.789, 7.252], [7.012, 3.058, 10.89], [9.852, 1.128, 5.777], [4.772, 8.216, 13.425], [0.68, 2.843, 12.049], [8.248, 0.815, 5.949], [3.086, 7.684, 7.964], [8.273, 8.459, 5.93], [10.147, 2.132, 8.052], [4.228, 9.07, 14.73], [4.349, 3.31, 9.244], [3.798, 1.894, 8.769], [8.478, 1.688, 13.014], [2.034, 8.456, 12.031], [6.458, 7.025, 11.633], [9.182, 1.377, 21.153], [5.258, 10.214, 21.854], [1.334, 4.607, 17.732], [3.984, 3.071, 23.052], [5.457, 6.535, 21.541], [0.181, 3.504, 15.482], [6.117, 9.77, 19.808], [2.545, 4.354, 19.298], [9.114, 4.33, 17.864], [9.905, 8.211, 17.804], [1.852, 7.603, 17.474], [2.878, 8.097, 22.798], [4.655, 3.304, 13.79], [1.09, 4.747, 21.358], [5.351, 3.001, 21.511], [7.812, 1.335, 22.69], [0.42, 6.744, 21.341], [5.676, 6.131, 15.128], [8.666, 1.587, 17.565], [8.355, 8.236, 18.986], [2.638, 4.75, 22.661], [3.439, 10.052, 23.246], [6.648, 3.121, 19.168], [7.375, 9.305, 17.438], [0.019, 2.946, 21.618], [2.241, 1.155, 18.461], [6.057, 8.483, 22.343], [6.906, 6.322, 23.039], [3.844, 4.654, 21.016], [6.372, 4.72, 21.134], [3.533, 2.621, 19.275], [8.772, 9.856, 22.652], [1.183, 8.692, 21.888], [6.192, 4.419, 14.48], [8.901, 4.117, 20.86], [2.646, 8.385, 19.197], [7.395, 1.06, 19.094], [8.033, 7.956, 22.213], [0.478, 6.593, 13.458], [9.18, 3.004, 23.171], [0.872, 0.977, 16.992], [1.507, 3.08, 23.224], [1.608, 6.506, 23.102], [1.162, 1.088, 21.683], [1.818, 6.568, 19.783], [7.884, 4.99, 19.193], [6.073, 3.62, 16.231], [9.625, 6.215, 19.534], [10.269, 10.185, 21.09], [3.911, 8.124, 21.14], [9.529, 8.25, 20.815], [5.362, 9.446, 17.922], [6.195, 0.392, 23.429], [5.004, 2.918, 17.706], [5.843, 1.002, 17.788], [1.337, 10.003, 19.526], [7.457, 6.558, 17.931], [0.218, 6.284, 17.824], [10.286, 2.806, 17.348], [4.298, 10.644, 14.563], [7.944, 4.648, 22.537], [1.741, 2.203, 13.032], [6.475, 1.273, 21.125], [7.224, 7.092, 20.49], [4.099, 4.812, 18.11], [6.705, 3.087, 23.02], [9.336, 6.38, 22.549], [3.861, 1.275, 21.176], [4.063, 6.363, 23.06], [10.054, 5.142, 14.408], [2.737, 1.471, 22.822], [8.824, 10.165, 19.54], [0.646, 9.229, 16.112], [4.807, 1.283, 12.781], [2.515, 5.445, 15.087], [8.074, 1.456, 14.512], [9.653, 2.85, 12.774], [9.924, 6.333, 15.985], [8.165, 0.282, 16.061], [2.581, 3.247, 14.921], [0.856, 2.632, 19.3], [5.184, 8.629, 15.993], [2.767, 8.404, 15.0], [0.117, 7.292, 11.354], [4.444, 7.741, 18.555], [9.105, 9.218, 15.307], [2.443, 6.935, 13.586], [3.424, 10.06, 18.114], [7.729, 7.356, 15.774], [3.858, 6.491, 16.511], [3.322, 2.188, 16.836]]}, "notes_on_the_results": {"known_limit": "Where our DFT code holds a lanthanide's 4f shell in the core, it uses pslibrary's PAW files with an added f projector. That projector was set by agreement with VASP, so a repeat in VASP isn't wholly independent. "}, "run_times": ["melt and quench of 2 cells with the learned potential PET-MAD, 64 runs (163 atoms): 2,687 to 6,973 s each on 4 vCPUs (AMD EPYC, Intel Xeon).", "r²SCAN relaxation in our DFT code, 128 runs (163 atoms): 160 to 1,145 s each on 16 vCPUs (AMD EPYC, Intel Xeon).", "HSE06 single point in our DFT code, 4 runs (163 atoms): 549 to 961 s each on 16 vCPUs (AMD EPYC, Intel Xeon)."]}